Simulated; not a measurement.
{"formula": "YNiAl2", "space_group": "Cmcm", "property": "relaxed structure and ground state", "method": {"name": "PBEsol", "program": "dft", "in_general": "The crystal is relaxed with density functional theory in a plane-wave PAW code, using PBEsol, a GGA functional, with spin. DFT starts from a learned potential's guess (PET-MAD or PET-OMat) where that lies near the starting structure, and from the starting structure too where the guess goes far. A few collinear magnetic orders are tried wherever a moment survives, and the relaxation keeps the starting symmetry unless such an order lowers it. All this is at 0 K, for perfectly ordered crystals, without zero-point energy, spin–orbit coupling, a Hubbard U or long-range dispersion forces."}, "structure": {"cell": {"a": 4.019, "b": 10.144, "c": 6.809}, "sites": [["Y", "4c", 0, 0.0607, 0.25], ["Ni", "4c", 0, 0.7845, 0.25], ["Al", "8f", 0, 0.3421, 0.0544]], "relaxed_in": "PBEsol", "starting_structure": "a calculated one from the Materials Project", "before_relaxation": {"space_group": "Cmcm", "cell": {"a": 4.018, "b": 10.292, "c": 6.85}, "sites": [["Y", "4c", 0, 0.0592, 0.25], ["Ni", "4c", 0, 0.7838, 0.25], ["Al", "8f", 0, 0.3381, 0.0557]]}}, "values": {"volume_Å3_per_atom": 17.35, "density_g_per_cm3": 4.82, "formation_energy_eV_per_atom": -0.66, "band_gap_eV": 0.0, "magnetic_order": "none"}, "notes_on_the_results": {"notes": ["Relaxed YNiAl₂: space group Cmcm, 8 atoms in the primitive cell, 17.35 Å³ per atom, 4.82 g/cm³", "Neighbours: Y has 3 Ni (1 at 2.80 and 2 at 3.03 Å), 10 Al (4 at 3.05, 2 at 3.15 and 4 at 3.28 Å) and 2 Y at 3.62 Å. Ni has 6 Al (2 at 2.44 and 4 at 2.48 Å) and 3 Y (1 at 2.80 and 2 at 3.03 Å). Al has 3 Ni (1 at 2.44 and 2 at 2.48 Å), 3 Al (1 at 2.66 and 2 at 2.84 Å) and 5 Y (2 at 3.05, 1 at 3.15 and 2 at 3.28 Å).", "Formation energy: −0.660 eV per atom, from hcp Y (space group P6_3/mmc), ferromagnetic fcc Ni (space group Fm-3m) and fcc Al (space group Fm-3m).", "Magnetism: no moments. No lower state came from starting with parallel or opposed spins.", "Band gap (PBEsol): none, so it is a metal. The density of states at the Fermi level, averaged over about 0.1 eV, is 0.44 per eV per atom."]}, "run_times": {"this_calculation": ["PBEsol single point, 10 runs: from 5 s (8 atoms, 240 k-points, light settings) to 19 s (16 atoms, 120 k-points, spin-polarised, light settings) on 4 vCPUs (AMD EPYC), summing to 93 s.", "PBEsol single point, 2 runs (16 atoms, 150 k-points, spin-polarised, light settings): 14 to 36 s each on 16 vCPUs.", "PBEsol relaxation (8 atoms, 300 k-points, 6 steps): 16 s on 4 vCPUs (AMD EPYC).", "PBEsol single point with band energies (8 atoms, 320 k-points, bands at 286 k-points): 12 s on 4 vCPUs (AMD EPYC).", "Together these used 21 vCPU-minutes."]}}